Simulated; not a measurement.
{"formula": "C19H18O3", "space_group": "P-1", "property": "relaxed structure and formation energy", "method": {"name": "r²SCAN+rVV10", "program": "dft", "known_error": "On molecular and organic crystals with hydrogen in our tests, none with a Hubbard U, it put 14 formation energies 0.1 eV per atom below their measured enthalpies, and made volumes 5% too small, on average. Its competing phases and elements may have used any of our builds. Put on one zero, their energies agreed within 0.13 meV per atom in nine of ten, but about one magnetic run in fifty ended in another state."}, "notes": ["The hull is built from a list of measured and predicted phases of these elements, in the same method. Most of those were relaxed by a learned potential and then loosely by DFT, which in a few left the potential's cell as it was.", "The formation energy leaves out zero-point energy, which matters with so much hydrogen.", "The cohesive energy is relative to free atoms, and not to free molecules.", "An organic compound can lie far above the hull and still keep, since its bonds change only over high barriers.", "The groups are judged by their atoms' distances, and leave out bonds to metals.", "A label such as C1 counts that element's sites, in the structure's order.", "The formation energy is relative to graphite, H₂ molecules and O₂ molecules.", "Our list of phases has no other structure of this formula, so none was compared.", "In a crystal of molecules, the gap in r²SCAN+rVV10 was typically 35 to 45% narrower than by G₀W₀ in our tests."], "values": {"formation_energy_eV_per_atom": -0.107, "energy_above_hull_meV_per_atom": 230, "cohesive_energy_eV_per_atom": 5.03, "band_gap_eV": 3.25, "gap_is_direct": false, "least_direct_gap_eV": 3.28, "density_g_per_cm3": 1.35, "volume_Å3_per_atom": 9.04, "magnetic_order": "none", "covalent_groups_of_non_metals_per_formula_unit": {"C19H18O3": 1}, "dimensions_of_bonding": 0, "is_polar": false, "nearest_neighbours_Å": {"C–H": 1.08, "C–O": 1.22, "C–C": 1.29}, "neighbours": {"C1, C2, C4, C10, C12, C14, C15, C18 and C19": "1 H at 1.08 to 1.09 Å and 2 C at 1.39 to 1.40 Å (C–C–C 119 to 121°)", "C3": "4 C (2 at 1.50 and 2 at 1.52 Å)", "C5, C6 and C9": "3 C at 1.29 to 1.52 Å", "C7": "2 O at 1.22 and 1.34 Å (123° apart) and 1 C at 1.50 Å", "C8": "3 C (1 at 1.29, 1 at 1.46 and 1 at 1.52 Å)", "C11": "1 O at 1.35 Å and 2 C at 1.39 and 1.42 Å", "C13": "3 H (2 at 1.09 and 1 at 1.10 Å) and 1 C at 1.46 Å", "C16 and C17": "3 H at 1.09 Å and 1 O at 1.43 to 1.44 Å", "H1, H2, H3, H4, H5, H6, H7, H8, H9, H10, H11, H12, H13, H14, H15, H16, H17 and H18": "1 C at 1.08 to 1.10 Å", "O1 and O3": "2 C at 1.34 to 1.44 Å (115 to 118° apart)", "O2": "1 C at 1.22 Å"}, "lowest_mixture_of_other_formulas": [{"formula": "C", "share_of_atoms": 0.4}, {"formula": "CH4", "space_group": "I-43m", "share_of_atoms": 0.375, "formation_energy_eV_per_atom": -0.258, "structure_is_from": "the Materials Project"}, {"formula": "H2O", "space_group": "R-3", "share_of_atoms": 0.225, "formation_energy_eV_per_atom": -1.067, "structure_is_from": "the Materials Project"}], "energy_above_that_mixture_meV_per_atom": 230}, "structure": {"cell": {"a": 7.876, "b": 9.323, "c": 11.384, "alpha": 104.58, "beta": 108.99, "gamma": 102.46}, "sites": [["C", "2i", 0.0559, 0.2233, 0.1626], ["C", "2i", 0.0627, 0.3655, 0.2429], ["C", "2i", 0.0701, 0.7315, 0.4036], ["C", "2i", 0.1187, 0.2193, 0.0613], ["C", "2i", 0.1303, 0.6519, 0.2976], ["C", "2i", 0.1314, 0.5042, 0.2226], ["C", "2i", 0.1384, 0.2951, 0.6376], ["C", "2i", 0.1593, 0.8002, 0.3214], ["C", "2i", 0.1908, 0.7775, 0.548], ["C", "2i", 0.1899, 0.3557, 0.0395], ["C", "2i", 0.1967, 0.4988, 0.1199], ["C", "2i", 0.2161, 0.9236, 0.6352], ["C", "2i", 0.2299, 0.9503, 0.3067], ["C", "2i", 0.2884, 0.6829, 0.5973], ["C", "2i", 0.3376, 0.9752, 0.768], ["C", "2i", 0.3342, 0.6399, 0.0085], ["C", "2i", 0.3915, 0.3108, 0.5697], ["C", "2i", 0.4104, 0.734, 0.7304], ["C", "2i", 0.4361, 0.8805, 0.8157], ["H", "2i", -0.0004, 0.1168, 0.1786], ["H", "2i", 0.011, 0.3698, 0.3208], ["H", "2i", 0.1134, 0.1084, -0.0021], ["H", "2i", 0.1461, 1.0257, 0.3254], ["H", "2i", 0.1408, 0.9981, 0.5978], ["H", "2i", 0.2283, 0.9318, 0.2077], ["H", "2i", 0.2331, 0.3491, 0.9577], ["H", "2i", 0.2371, 0.5528, 0.9121], ["H", "2i", 0.2689, 0.569, 0.5303], ["H", "2i", 0.3772, 1.013, 0.3779], ["H", "2i", 0.3562, 0.0902, 0.8324], ["H", "2i", 0.3512, 0.7561, 0.0021], ["H", "2i", 0.4092, 0.297, 0.4772], ["H", "2i", 0.4368, 0.2263, 0.6128], ["H", "2i", 0.4711, 0.62, 0.0395], ["H", "2i", 0.4739, 0.4285, 0.6412], ["H", "2i", 0.4867, 0.6603, 0.7682], ["H", "2i", 0.4653, 0.0788, 0.0814], ["O", "2i", 0.1918, 0.2841, 0.5359], ["O", "2i", 0.2497, 0.3235, 0.7501], ["O", "2i", 0.2591, 0.6376, 0.1067]], "relaxed_in": "r²SCAN+rVV10", "before_relaxation": {"source": "a measured one from the Crystallography Open Database", "space_group": "P-1", "cell": {"a": 7.98, "b": 9.57, "c": 11.545, "alpha": 105.32, "beta": 108.83, "gamma": 101.85}, "sites": [["C", "2i", 0.0621, 0.2308, 0.1667], ["C", "2i", 0.0662, 0.3705, 0.2451], ["C", "2i", 0.0698, 0.7305, 0.4031], ["C", "2i", 0.1244, 0.225, 0.0667], ["C", "2i", 0.1295, 0.6502, 0.2983], ["C", "2i", 0.1318, 0.5042, 0.2238], ["C", "2i", 0.1362, 0.2954, 0.6381], ["C", "2i", 0.1563, 0.7944, 0.3205], ["C", "2i", 0.1881, 0.7762, 0.5462], ["C", "2i", 0.192, 0.357, 0.0438], ["C", "2i", 0.1961, 0.497, 0.1226], ["C", "2i", 0.2132, 0.9193, 0.6329], ["C", "2i", 0.2205, 0.9384, 0.301], ["C", "2i", 0.2835, 0.6837, 0.5946], ["C", "2i", 0.3314, 0.9694, 0.7642], ["C", "2i", 0.3329, 0.6347, 0.0138], ["C", "2i", 0.3872, 0.3106, 0.5719], ["C", "2i", 0.4028, 0.7334, 0.7263], ["C", "2i", 0.4273, 0.8763, 0.8108], ["H", "2i", 0.013, 0.141, 0.1871], ["H", "2i", 0.0227, 0.373, 0.3114], ["H", "2i", 0.121, 0.1259, 0.0097], ["H", "2i", 0.132, 0.997, 0.3022], ["H", "2i", 0.147, 0.9862, 0.5987], ["H", "2i", 0.229, 0.927, 0.2187], ["H", "2i", 0.2295, 0.3494, 0.9713], ["H", "2i", 0.2525, 0.5614, 0.9289], ["H", "2i", 0.267, 0.5839, 0.5347], ["H", "2i", 0.348, 0.999, 0.3712], ["H", "2i", 0.349, 0.0715, 0.8234], ["H", "2i", 0.3527, 0.738, 0.0101], ["H", "2i", 0.4, 0.296, 0.4889], ["H", "2i", 0.4239, 0.2324, 0.6075], ["H", "2i", 0.453, 0.6127, 0.0382], ["H", "2i", 0.459, 0.4133, 0.6339], ["H", "2i", 0.472, 0.6693, 0.763], ["H", "2i", 0.487, 0.09, 0.0996], ["O", "2i", 0.1901, 0.2859, 0.5381], ["O", "2i", 0.2433, 0.3212, 0.7484], ["O", "2i", 0.2555, 0.6328, 0.1093]]}}, "measured": ["Measured at 100 K: a = 7.980 Å, b = 9.570 Å, c = 11.545 Å, α = 105.32°, β = 108.83° and γ = 101.85° (Swenson et al., Organic & biomolecular chemistry, 2012; COD 7152610). The relaxed volume is 5.2% smaller. In the measured cell, the relaxed fractional coordinates put every atom but H within 0.12 Å of its measured place, and every H within 0.30 Å. A measured place of H is often rough, above all where it was found with X-rays, which hardly see H and put it too near the atom that it is bonded to."], "notes_on_the_results": {"notes": ["DFT reaches this structure both by itself and after a learned potential has taken the relaxation's first steps. No distortion of lower symmetry was looked for, except any that an order of spins or orbitals brings, so the crystal may be unstable against one.", "Its volume ends 5% smaller than in the measured structure from which it began. The calculation leaves out thermal and zero-point expansion.", "The strongest bonds, judged by their lengths, form separate C₁₉H₁₈O₃ groups, and the shortest contact between those is H–H at 2.17 Å. Between atoms other than H it is C–O at 3.36 Å.", "No moments survive from a start with parallel spins.", "The band gap is indirect, from the zone-boundary point k = (−0.5, 0.5, 0.5) to the zone-boundary point k = (0.5, 0, −0.5). The least direct gap lies at a point near k = (−0.54, 0.37, 0.28). Here k is in the reciprocal axes of the conventional cell."]}, "run_times": {"relaxation_and_ground_state": ["The learned potential PET-MAD, first guess at the structure, which DFT may not use (80 atoms): 63 s on 4 vCPUs (AMD EPYC).", "r²SCAN+rVV10 single point, 2 runs (80 atoms, 12 k-points, spin-polarised): 15 to 18 s each on 16 vCPUs (AMD EPYC).", "r²SCAN+rVV10 relaxation, 4 runs (80 atoms): from 12 s (18 k-points, 2 steps) to 37 s (12 k-points, 13 steps) on 16 vCPUs (AMD EPYC), summing to 1.7 min.", "r²SCAN+rVV10 single point with band energies, 2 runs (80 atoms, 18 k-points): 21 s (bands at 59 k-points) and 35 s (bands at 84 k-points) on 16 vCPUs (AMD EPYC).", "Together these used 55 vCPU-minutes."]}}